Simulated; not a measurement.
{"formula": "YMgCuP2", "space_group": "P3m1", "property": "phonon spectrum", "method": {"name": "harmonic phonons by finite displacements in r²SCAN", "program": "The DFT code for the forces and phonopy 4.13 for the interpolation, with our own scripts for the force constants and sums", "known_error": "In our tests of r²SCAN on insulators without moments, the highest optical frequency at Γ, without any longitudinal shift, was typically 1.3% from the measured one (91 crystals) and the entropy at 298 K 1.2% (62), with nine in ten within about 6 and 4%, but one soft polar mode was 30% too low."}, "notes": ["The force constants are from frozen waves at 4 distinct wavevectors, on a superlattice that is at least 8 Å across.", "The LO–TO splitting is from Born charges and ε∞ found by perturbation theory with r²SCAN.", "The optical frequencies at Γ are without the shift of the longitudinal modes.", "On a superlattice under 10 Å across the displacements may be off by 5% or more, since it has few of the long waves on which they rest.", "The sums over the modes are given whether or not the crystal survives to each temperature, and leave out anharmonicity and thermal expansion.", "An instability between the calculated wavevectors could be missed, as could a weak one to a uniform strain.", "The Debye temperature is that of a Debye spectrum with the same mean frequency, and can lie far from the usual one, which rests on the sound waves.", "The dispersion's lines are in the reciprocal axes of the conventional cell, and run from Γ up to the wave that doubles the primitive cell. A point with * is interpolated, which is least sure for the lowest branches, and can make a real mode imaginary. At ζ = 0 the longitudinal modes have their shift for that direction. On a superlattice under 10 Å across, a low mode with * can be off by half or more, as one was in our test of HfVGe."], "caution": "The crystal's structure or ground state is in some doubt; see the notes after the results.", "structure": {"cell": {"a": 4.022, "c": 6.752}, "sites": [["Y", "1a", 0, 0, 0], ["Mg", "1b", "1/3", "2/3", 0.3996], ["Cu", "1c", "2/3", "1/3", 0.6759], ["P", "1b", "1/3", "2/3", 0.767], ["P", "1c", "2/3", "1/3", 0.2575]], "relaxed_in": "r²SCAN", "starting_structure": "a calculated one, made by putting other elements into a structure from the Materials Project or the Crystallography Open Database and relaxing it with the learned potential PET-OMat"}, "values": {"has_imaginary_modes": false, "highest_frequency_cm-1": 411, "optical_frequencies_at_gamma_cm-1": [93, 118, 118, 151, 151, 229, 264, 264, 288, 342, 342, 374], "highest_longitudinal_frequency_at_gamma_cm-1": 407, "frequencies_at_zone_boundary_cm-1": {"L": [56, 105, 111, 125, 136, 140, 155, 200, 216, 281, 302, 324, 340, 344, 372], "A": [60, 60, 67, 101, 101, 154, 154, 157, 202, 267, 267, 308, 341, 341, 411], "M": [68, 108, 118, 125, 135, 152, 158, 196, 224, 281, 300, 317, 337, 344, 379]}, "dispersion_cm-1": {"(ζ, 0, 0)": {"ζ = 0": [0, 0, 0, 93, 118, 120, 151, 158, 229, 264, 286, 288, 342, 374, 377], "ζ = 1/8*": [41, 45, 73, 90, 120, 129, 149, 167, 224, 267, 284, 291, 342, 368, 379], "ζ = 1/4*": [69, 81, 91, 118, 125, 147, 151, 189, 212, 272, 279, 303, 343, 358, 380], "ζ = 3/8*": [69, 101, 110, 126, 131, 150, 160, 200, 215, 279, 288, 314, 343, 345, 379], "ζ = 1/2": [68, 108, 118, 125, 135, 152, 158, 196, 224, 281, 300, 317, 337, 344, 379]}, "(ζ, ζ, 0)": {"ζ = 0": [0, 0, 0, 93, 118, 120, 151, 158, 229, 264, 286, 288, 342, 374, 377], "ζ = 1/6*": [70, 89, 98, 121, 128, 153, 159, 190, 208, 277, 279, 305, 345, 355, 379], "ζ = 1/4*": [66, 112, 115, 127, 133, 160, 176, 201, 208, 287, 291, 311, 328, 356, 377], "ζ = 1/3*": [63, 118, 121, 125, 134, 157, 192, 206, 208, 297, 306, 306, 307, 361, 376], "ζ = 1/2": [68, 108, 118, 125, 135, 152, 158, 196, 224, 281, 300, 317, 337, 344, 379]}, "(0, 0, ζ)": {"ζ = 0": [0, 0, 0, 102, 118, 118, 151, 151, 260, 264, 264, 297, 342, 342, 407], "ζ = 1/8*": [20, 20, 32, 106, 116, 116, 152, 152, 253, 265, 265, 299, 342, 342, 408], "ζ = 1/4*": [39, 39, 54, 111, 111, 120, 153, 153, 236, 266, 266, 304, 342, 342, 409], "ζ = 3/8*": [54, 54, 64, 105, 105, 142, 154, 154, 216, 266, 266, 307, 341, 341, 410], "ζ = 1/2": [60, 60, 67, 101, 101, 154, 154, 157, 202, 267, 267, 308, 341, 341, 411]}}, "density_of_states": {"bin_width_cm-1": 25, "percent_of_modes": [0, 1, 6, 3, 13, 13, 8, 6, 7, 0, 3, 10, 7, 7, 7, 5, 0]}, "mean_frequency_cm-1": 211, "mean_frequency_by_element_cm-1": {"Y": 146, "Mg": 265, "Cu": 108, "P": 269}, "debye_temperature_of_the_mean_frequency_K": 405, "widest_gap_cm-1": 0, "zero_point_energy_meV_per_atom": 39.3, "vibrational_free_energy_meV_per_atom": {"50 K": 39, "100 K": 36, "200 K": 20, "298 K": -5, "600 K": -125, "1000 K": -342}, "vibrational_entropy_J_per_K_mol_atoms": {"50 K": 2.6, "100 K": 8.9, "200 K": 20.6, "298 K": 29.2, "600 K": 45.7, "1000 K": 58.2}, "isochoric_heat_capacity_J_per_K_mol_atoms": {"50 K": 5.5, "100 K": 13.0, "200 K": 20.2, "298 K": 22.5, "600 K": 24.3, "1000 K": 24.7}, "isochoric_specific_heat_at_298_K_J_per_g_K": 0.472, "mean_on_site_force_constant_N_per_m": {"Y": 125, "Mg": 113, "Cu": 51, "P": 145}, "rms_displacement_along_one_axis_at_298_K_Å": {"Y": 0.078, "Mg": 0.093, "Cu": 0.126, "P": 0.081}, "rms_displacement_along_one_axis_at_0_K_Å": {"Y": 0.039, "Mg": 0.056, "Cu": 0.054, "P": 0.049}, "rms_displacement_by_axis_at_298_K_Å": {"Y": {"c": 0.085, "perpendicular to c": 0.075}, "Mg": {"c": 0.083, "perpendicular to c": 0.098}, "Cu": {"c": 0.171, "perpendicular to c": 0.097}, "P": {"c": 0.091, "perpendicular to c": 0.076}}}, "ground_state": {"method": "r²SCAN", "program": "dft", "energy_above_hull_meV_per_atom": 0, "magnetic_order": "none"}, "notes_on_the_results": {"notes": ["The zone's boundary is listed only where a wave doubles the cell. The softest mode there has 88% of its kinetic energy on Cu, and moves the atoms mostly along c. Cu moves furthest.", "The spectrum has no gap wider than 6 cm⁻¹.", "The remaining notes are on the crystal's structure and ground state.", "In r²SCAN, a gap as narrow as this crystal's is often half the real one, or less."]}, "run_times": {"this_property": ["r²SCAN single point, 11 runs (5 atoms, 600 k-points): 14 to 32 s each on 4 vCPUs (AMD EPYC), summing to 5.2 min.", "r²SCAN single point, 25 runs (10 atoms, 300 k-points): 14 to 19 s each on 16 vCPUs (AMD EPYC), summing to 6.8 min.", "r²SCAN DFPT permittivity and Born charges with their ground state (5 atoms, 288 k-points, 1,125-point k-mesh for the density and further k-points of its own for the field's response): 85 s on 4 vCPUs (AMD EPYC).", "phonopy, phonon spectrum and thermal properties from given force constants (5 atoms): 2 s on 4 vCPUs (AMD EPYC).", "phonopy, phonon density of states from given force constants (5 atoms): 2 s on 4 vCPUs (AMD EPYC).", "phonopy, phonon dispersion from given force constants (5 atoms): 2 s on 4 vCPUs (AMD EPYC).", "Together these used 2.3 vCPU-hours."]}}